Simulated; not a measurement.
{"formula": "KRuInH6", "space_group": "P312", "property": "refractive index and optical absorption", "method": {"name": "r²SCAN by independent particles, moved to HSE06's gap, without excitons, local fields, phonons or spin–orbit coupling", "program": "dft", "known_error": "In our tests on 54 crystals with direct gaps over 1.2 eV, it missed the refractive index measured below the gap by 3% on average, while Abbe numbers were about a quarter too high, and absorption near the edge was often only half the measured."}, "notes": ["If this gap lies between the filled and the empty d levels of Ru, excitations within that shell can absorb light far below it.", "The onsets share the error of HSE06's gap. In our tests on 13 compounds of Ru, Rh or Os without moments, to which it gave under 2.3 eV, HSE06's gap was always wider than the measured one, by 0.35 eV on average.", "Coordinates of k are in the reciprocal axes of the conventional cell.", "The remaining notes are on the crystal's structure and ground state.", "The gap in r²SCAN is typically 20 to 30% too narrow, by our tests."], "caution": "Some of these results are doubtful; see the notes after them.", "structure": {"cell": {"a": 4.713, "c": 6.056}, "sites": [["K", "1a", 0, 0, 0], ["Ru", "1d", "1/3", "2/3", 0.5], ["In", "1f", "2/3", "1/3", 0.5], ["H", "6l", 0.0823, 0.3773, 0.3212]], "relaxed_in": "r²SCAN", "starting_structure": "a calculated one from the Alexandria database"}, "values": {"refractive_index_at_long_wavelengths": 2.03, "electronic_permittivity": 4.11, "refractive_index_at_589_nm": 2.1, "refractive_index_at_589_nm_by_polarisation": {"across c": 2.2, "along c": 1.89}, "birefringence_at_long_wavelengths": 0.257, "birefringence_at_589_nm": 0.312, "abbe_number": 18, "onset_of_direct_absorption_at_1_per_μm_eV": 3.34, "onset_above_band_gap_eV": 0.02, "onset_of_direct_absorption_at_10_per_μm_eV": 4.13, "direct_absorption_at_589_nm_per_μm": 0, "efficiency_of_an_ideal_solar_cell_0.5_μm_thick_by_direct_absorption_percent": 2.0}, "ground_state": {"method": "r²SCAN", "program": "dft", "energy_above_hull_meV_per_atom": 0, "magnetic_order": "none"}, "notes_on_the_results": {"notes": ["Every transition is moved up by 0.91 eV, which makes the least direct gap 3.33 eV, as in HSE06. That is also its band gap, to within 0.02 eV.", "The transition across r²SCAN's least direct gap, at a point near k = (0.33, 0.33, 0.45), is weak: its Kane energy 2|p|²/m is 0.53 eV, as a mean over polarisations (0.79 across c and 0.00 along c). The first transition at that point whose mean Kane energy is 1 eV or more lies 1.83 eV higher.", "Some polarisation reaches 1 per μm at 3.33 eV, and at 4.16 eV all of them do, a spread of 0.83 eV. By axis, it is first reached at 3.33 eV across c and 4.16 eV along c.", "Up to 10 eV, the mean ε₂, smoothed by 0.1 eV, has peaks of 5.7 at 5.4 eV, 5.8 at 6.2 eV, 5.4 at 7.2 eV and 5.8 at 9.2 eV.", "Spin–orbit coupling, which is left out, narrows the band gap by 0.09 eV, and may move the onsets by as much."]}, "run_times": {"this_property": ["HSE06 single point with band energies (9 atoms, 81 k-points, bands at 5 k-points): 25 s on 16 vCPUs (Intel Xeon).", "r²SCAN single point with independent-particle optics (9 atoms, 180 k-points, 54 bands, k·p interpolation between the k-points): 30 s on 4 vCPUs (Intel Xeon).", "r²SCAN single point with independent-particle optics (9 atoms, 180 k-points, 1 k-point for the optics, 19 empty bands): 11 s on 4 vCPUs (Intel Xeon).", "Together these used 9.4 vCPU-minutes."]}}